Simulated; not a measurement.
{"reaction": "[Cu(H₂O)₄]⁺ + C₂H₇NO ⇌ [Cu(C₂H₇NO)(H₂O)]⁺ + 3 H₂O", "what": "Binding of C₂H₇NO, to give Cu(I) with 1 × ethanolamine, at a net charge of +1", "ligand": {"name": "ethanolamine", "as_a_neutral_molecule": "C₂H₇NO", "SMILES_without_its_movable_protons,_and_with_its_donors_numbered": "[NH2:1]CC[O-:2]"}, "about": "An equilibrium in water at 25 °C and infinite dilution, of the sort that decides what wet etches, cleans and polishes dissolve and keep in solution. A complex here has one central atom, and is given in its lowest form found, with whatever number of bound waters that has. Ions and ligands are crossed to fill series, so many of these species would really precipitate, polymerise or react further, or form too slowly to be seen, and none of that is considered.", "series": ["Binding of C₂H₇NO, to give M(I) with 1 × ethanolamine, at a net charge of +1", "Binding of L, with a charge of 0, to give Cu(I) with 1 × L, at a net charge of +1", "Binding of C₂H₇NO, to give Cu(I) with n × ethanolamine, at a net charge of +1"], "method": {"solvent": "There are two models of the water, both inside a continuum. The fuller one gives each solute 12 explicit outer waters, beyond any that are bound to its centre. The other has no outer waters. The continuum has no hydrogen bonds, and hydrates small or highly charged ions too weakly, so without outer waters a reaction that neutralises charge is often too favourable by many powers of ten.", "structures": "The learned potential OrbMol-v2, with a cheap continuum and corrections from DFT, searched the number of bound waters, the donors, the protons' places, the shape and the conformation. The lowest forms were then relaxed in B3LYP-D4 by PySCF, in C-PCM water with SMD's radii, with def2-SVP on H to F, def2-TZVP on heavier atoms (less the main groups' f functions), and diffuse functions on N, chalcogens and halogens. They were ranked by their free energy in ωB97M-V, the main method, less 8 kJ/mol for each bound water, which is our estimate of its gain from outer waters. The lowest was given outer waters, as were any close second and any likely form with one or two more bound waters, which may last only among outer ones. The lowest of those was then taken, by that method and the potential's vibrations, or by DFT's own where those were in doubt. It's used in every method. The model with no outer waters uses the form from which that cluster was begun, which needn't be its own lowest. Except under its clusters, a species is described below as it is with no outer waters.", "outer_waters": "The learned potential searched about 250 arrangements of the outer waters on that form, and B3LYP-D4 relaxed the whole of the likeliest cluster in which the solute keeps its protons and ligands. Its vibrations are from one-sided differences of DFT's forces, less the potential's estimate of their anharmonic error. A solute X has the chemical potential of X(H₂O)₁₂, less that of (H₂O)₁₂ at a twelfth of the liquid's concentration. One minimum so stands for the liquid's many arrangements. Bound waters may come off as it relaxes, which leaves more than 12 outer ones, and those further ones are subtracted at water's own chemical potential. The solute's conformation isn't searched again among the waters, so it may keep an inner hydrogen bond that they would really open. A free ligand, or an ion with only water's ligands, usually has the mean of two or three independent searches. Any CCSD(T) value with outer waters is ωB97M-V's, plus what CCSD(T) changes in the reaction without them, in which each proton is for this counted as H₃O⁺ less H₂O. There is none if a species has another form among the waters.", "free_energies": "All methods share the terms for nuclear motion: a rigid rotor with B3LYP-D4's unscaled harmonic vibrations, from differences of its forces, with Grimme's free-rotor entropy for modes under about 100 cm⁻¹. Small imaginary wavenumbers, which waters' nearly free turns often give, count as real. The terms include the spin's multiplicity and the symmetry number, which for a complex and its clusters is that of its donors on the nearest ideal polyhedron, halved if it's chiral and its ligand isn't. A linear complex has the whole molecule's, if that is larger. Other forms, conformers and orbital degeneracy aren't counted. Solutes are at 1 mol/L, and water is the pure liquid.", "energies": "Final energies are single points by PySCF, in the def2-TZVPD basis with density fitting, in SMD's continuum of water at 25 °C, with SMD18's radii for Br and I and at least 2 Å for each metal. Elements past Kr have def2's scalar-relativistic core potentials, and there is no other relativity, no spin–orbit coupling and no counterpoise correction. The second continuum is C-PCM, with 1.2 times the van der Waals radii (1.32 Å for H, and at least 2.4 Å for metals) and no surface tensions. The values in a vacuum are on the same structures. There most ions with two or more negative charges don't bind their last electrons, which only the basis holds in. CCSD(T) is a composite estimate of its basis limit in a vacuum, with ωB97M-V's solvation energy added: Hartree–Fock in quadruple zeta, MP2's correlation extrapolated from triple and quadruple zeta (both by PySCF), and Psi4's DLPNO-CCSD(T) less its local MP2 in triple zeta, with its normal cut-offs, but for a tight one on pairs and looser ones on triples. The bases are jun-cc-pV(n+d)Z for H, B to F and Al to Cl, cc-pwCVnZ for the d block, and aug-cc-pwCVnZ less its highest diffuse shell for the heavier p block, with core potentials from Cu on. The d block's outer cores and the heavier p block's d shells are correlated, and other cores are frozen. On 14 small reactions of ours, the local approximation was 0.014 eV (0.6% of their mean size) from canonical CCSD(T) on average, and at most 0.04 eV (3%), and bound every complex a little too weakly.", "water": "With outer waters, a water molecule's chemical potential is the step from (H₂O)₁₂ to (H₂O)₁₃, by the means of about 16 searches of each. Without them, it's that of one molecule in the continuum, at 55.34 mol/L.", "properties": "Charges, spins and Wiberg's bond orders are of ωB97M-V's orbitals in SMD, in intrinsic atomic orbitals that are built on the free atoms' Hartree–Fock orbitals. The frontier levels are that calculation's too, where the lowest empty one is often a diffuse state, and the dipole is about the centre of mass.", "tests": "Of 464 species that were searched again with twice the starts, 13 came out over 14 kJ/mol lower with outer waters, which is 2.5 powers of ten in a constant, and 13 as much higher. The largest fall was 25 kJ/mol. Of 925 searches of outer waters on ions that had several, 1 ended over 25 kJ/mol above their middle one, or the lower of two. Such a stray is left out, but wouldn't be noticed in a complex with a ligand, which nearly always has only one. In 189 reactions with no outer waters, ωB97M-V/def2-QZVPPD was 2.9 kJ/mol from the main method on average (4.2% of their free energies' mean size). In 189 reactions with no outer waters, ωB97M-V by Psi4 was 0.9 kJ/mol from the main method on average (1.3% of their free energies' mean size).", "runs": "The runs below include those on rival forms, whose warnings needn't apply to the forms that are used."}, "results": [{"model": "with 12 outer waters", "equation": "[Cu(H₂O)₄]⁺ + C₂H₇NO ⇌ [Cu(C₂H₇NO)(H₂O)]⁺ + 3 H₂O", "known_error": "Against 553 binding constants that were measured, or follow from measured constants, ωB97M-V's values with 12 outer waters were 2.5 powers of ten off on average (50% of their mean size), with a mean error of +1.8. The other methods' average misses were: PBE0-D3(BJ) 3.3, r²SCAN-D4 2.9, CCSD(T) 2.5 (on 131). Between like-charged cases that differ only in the ion or the ligand, the 2741 changes were off by 67% of their measured mean size, and 92% of the 1754 of a power of ten or more had the right sign. Within one oxidation state, the 2708 changes were off by 67% of their measured mean size, and 92% of the 1736 of a power of ten or more had the right sign. The check of ωB97M-V, whose marks were 2 powers of ten, 50% and 85%, was missed. For the 172 with a ligand that we class, like this one, as binding by two donors, the mean error was +2.3, with a standard deviation of 1.8. For the 8 with this case's charges, the mean error was +0.3, with a standard deviation of 1.5. For the 5 with this ion, the mean error was −1.1, with a standard deviation of 1.3. Too few have this ligand to give an error for those.", "scatter": "Independent searches of one solute's outer waters scatter by about 6 kJ/mol, which here is a standard deviation of about 1.4 in the value.", "log₁₀ K of binding": {"ωB97M-V": 3.4, "PBE0-D3(BJ)": 4.2, "r²SCAN-D4": 4.4}, "agreement": "The 3 methods agree in sign, and span 1.0, or 29% of ωB97M-V's value. They share the structures and the model of the water, whose errors aren't in that spread."}, {"model": "with no outer waters", "equation": "[Cu(H₂O)₄]⁺ + C₂H₇NO ⇌ [Cu(C₂H₇NO)(H₂O)₂]⁺ + 2 H₂O", "known_error": "Against 553 binding constants that were measured, or follow from measured constants, ωB97M-V's values with no outer waters were 9.3 powers of ten off on average (185% of their mean size), with a mean error of +9.3. The other methods' average misses were: PBE0-D3(BJ) 10.0, r²SCAN-D4 10.1, LC-ωPBE-D3(BJ) 10.4, CCSD(T) 9.1 (on 188). Between like-charged cases that differ only in the ion or the ligand, the 2741 changes were off by 121% of their measured mean size, and 93% of the 1754 of a power of ten or more had the right sign. Within one oxidation state, the 2708 changes were off by 120% of their measured mean size, and 93% of the 1736 of a power of ten or more had the right sign. The check of ωB97M-V, whose marks were 2 powers of ten, 50% and 85%, was missed. For the 172 with a ligand that we class, like this one, as binding by two donors, the mean error was +9.8, with a standard deviation of 4.6. For the 8 with this case's charges, the mean error was +3.2, with a standard deviation of 1.3. For the 5 with this ion, the mean error was +1.9, with a standard deviation of 2.8. Too few have this ligand to give an error for those.", "log₁₀ K of binding": {"ωB97M-V": 6.5, "PBE0-D3(BJ)": 7.7, "r²SCAN-D4": 8.5, "LC-ωPBE-D3(BJ)": 8.2, "CCSD(T)": 9.3}, "agreement": "The 5 methods agree in sign, and span 2.8, or 43% of ωB97M-V's value. They share the structures and the model of the water, whose errors aren't in that spread.", "in_another_continuum": {"ωB97M-V in C-PCM": 6.6}}], "free_energy's_parts_kJ_per_mol": {"ωB97M-V energy in a vacuum": -41.6, "ωB97M-V SMD solvation": -4.1, "B3LYP-D4 nuclear motion, with spin and symmetry": 8.4, "total with no outer waters": -37.3, "ωB97M-V change to the model with outer waters": 18.1, "total with 12 outer waters": -19.2}, "species": [{"species": "[Cu(H₂O)₄]⁺", "spin": "singlet", "coordination_number": 4, "shape": "tetrahedral", "bonds_to_the_centre": [{"donor": "H₂O", "B3LYP-D4_lengths_Å": [2.13, 2.135, 2.158, 2.171], "ωB97M-V_bond_orders": [0.12, 0.11, 0.1, 0.1]}], "ωB97M-V_charges_e": {"Cu": 0.76, "H₂O, on average": 0.06}, "most_positive_proton": {"on": "O", "ωB97M-V_charge_e": 0.43, "B3LYP-D4_bond_length_Å": 0.97}, "ωB97M-V_levels_eV": {"highest filled": -8.526, "lowest empty": 0.333}, "ωB97M-V_dipole_D": 4.19, "ωB97M-V_SMD_solvation_energy_kJ_per_mol": -285.2, "CCSD_T1_diagnostic": 0.0129, "B3LYP-D4_zero_point_energy_kJ_per_mol": 247.7, "B3LYP-D4_symmetric_stretch_of_the_bonds_to_the_centre_cm⁻¹": 277, "symmetry_number": 12, "searched": {"relaxations by the learned potential": 264, "constitutions ranked by DFT": 9, "forms that DFT began to relax": 6}, "other_forms": [{"form": "[Cu(H₂O)₃]⁺", "spin": "singlet", "shape": "T-shaped", "donors": {"H₂O": 3}, "free_energy_above_it_with_no_outer_waters_kJ_per_mol": {"ωB97M-V": -3.2, "PBE0-D3(BJ)": -3.8, "r²SCAN-D4": -4.4, "LC-ωPBE-D3(BJ)": -6.5}}, {"form": "[Cu(H₂O)₂]⁺", "spin": "singlet", "shape": "linear", "donors": {"H₂O": 2}, "free_energy_above_it_with_no_outer_waters_kJ_per_mol": {"ωB97M-V": -0.9, "PBE0-D3(BJ)": -2.3, "r²SCAN-D4": 0.8, "LC-ωPBE-D3(BJ)": -6.2}}], "forms_compared_with_outer_waters": {"about": "Each is from its own search, and as DFT left it. Their free energies are by ωB97M-V and the learned potential's vibrations, and are unsure by about 10 kJ/mol. ", "forms": [{"form": "[Cu(H₂O)₄]⁺", "spin": "singlet", "shape": "tetrahedral", "donors": {"H₂O": 4}, "free_energy_kJ_per_mol": 0}, {"form": "[Cu(H₂O)₃]⁺", "spin": "singlet", "shape": "trigonal planar", "donors": {"H₂O": 3}, "free_energy_kJ_per_mol": 6}]}, "its_clusters_with_outer_waters": [{"hydrogen_bonds_given_to_the_outer_waters": 8, "hydrogen_bonds_taken_from_them": 4, "ωB97M-V_charge_on_them_e": 0.31, "B3LYP-D4_bonds_to_the_centre_Å": {"H₂O": [2.062, 2.175, 2.176, 2.201]}, "ωB97M-V_chemical_potential_less_that_with_no_outer_waters_kJ_per_mol": -1.8}, {"hydrogen_bonds_given_to_the_outer_waters": 8, "hydrogen_bonds_taken_from_them": 4, "ωB97M-V_charge_on_them_e": 0.32, "B3LYP-D4_bonds_to_the_centre_Å": {"H₂O": [2.064, 2.183, 2.183, 2.208]}, "ωB97M-V_chemical_potential_less_that_with_no_outer_waters_kJ_per_mol": -3.8}]}, {"species": "C₂H₇NO", "spin": "singlet", "the_ligands'_movable_protons_are_on": {"alcohol O": 1}, "most_positive_proton": {"on": "O", "ωB97M-V_charge_e": 0.397, "B3LYP-D4_bond_length_Å": 0.97}, "ωB97M-V_most_negative_donor's_charge_e": -0.72, "ωB97M-V_levels_eV": {"highest filled": -9.259, "lowest empty": 1.244}, "ωB97M-V_dipole_D": 1.69, "ωB97M-V_SMD_solvation_energy_kJ_per_mol": -39.8, "CCSD_T1_diagnostic": 0.0097, "B3LYP-D4_zero_point_energy_kJ_per_mol": 255.5, "symmetry_number": 1, "searched": {"relaxations by the learned potential": 132, "constitutions ranked by DFT": 2, "forms that DFT began to relax": 4}, "its_clusters_with_outer_waters": [{"hydrogen_bonds_given_to_the_outer_waters": 1, "hydrogen_bonds_taken_from_them": 3, "ωB97M-V_charge_on_them_e": -0.17, "ωB97M-V_chemical_potential_less_that_with_no_outer_waters_kJ_per_mol": 5.1}, {"hydrogen_bonds_given_to_the_outer_waters": 2, "hydrogen_bonds_taken_from_them": 3, "ωB97M-V_charge_on_them_e": -0.16, "ωB97M-V_chemical_potential_less_that_with_no_outer_waters_kJ_per_mol": 7.3}, {"hydrogen_bonds_given_to_the_outer_waters": 1, "hydrogen_bonds_taken_from_them": 2, "ωB97M-V_charge_on_them_e": -0.12, "ωB97M-V_chemical_potential_less_that_with_no_outer_waters_kJ_per_mol": 11.8}]}, {"species": "[Cu(C₂H₇NO)(H₂O)₂]⁺", "spin": "singlet", "coordination_number": 3, "shape": "T-shaped", "opposite_each_other": ["H₂O and amine N of C₂H₇NO"], "bonds_to_the_centre": [{"donor": "amine N of C₂H₇NO", "B3LYP-D4_lengths_Å": [1.953], "ωB97M-V_bond_orders": [0.27]}, {"donor": "H₂O", "B3LYP-D4_lengths_Å": [1.963, 2.408], "ωB97M-V_bond_orders": [0.18, 0.05]}], "ωB97M-V_charges_e": {"Cu": 0.71, "C₂H₇NO": 0.22, "H₂O, on average": 0.04}, "the_ligands'_movable_protons_are_on": {"alcohol O": 1}, "most_positive_proton": {"on": "O", "ωB97M-V_charge_e": 0.442, "B3LYP-D4_bond_length_Å": 0.971}, "ωB97M-V_levels_eV": {"highest filled": -8.796, "lowest empty": 0.581}, "ωB97M-V_dipole_D": 5.29, "ωB97M-V_SMD_solvation_energy_kJ_per_mol": -267.5, "CCSD_T1_diagnostic": 0.0152, "B3LYP-D4_zero_point_energy_kJ_per_mol": 393.0, "symmetry_number": 1, "searched": {"relaxations by the learned potential": 528, "constitutions ranked by DFT": 44, "forms that DFT began to relax": 11}, "other_forms": [{"form": "[Cu(C₂H₇NO)(H₂O)]⁺", "spin": "singlet", "shape": "T-shaped", "donors": {"amine N of C₂H₇NO": 1, "alcohol OH of C₂H₇NO": 1, "H₂O": 1}, "the_ligands'_movable_protons_are_on": {"alcohol O, bound to the centre": 1}, "free_energy_above_it_with_no_outer_waters_kJ_per_mol": {"ωB97M-V": -11.4, "PBE0-D3(BJ)": -9.9, "r²SCAN-D4": -8.0, "LC-ωPBE-D3(BJ)": -13.7}}, {"form": "[Cu(C₂H₇NO)(H₂O)₃]⁺", "spin": "singlet", "shape": "seesaw", "donors": {"amine N of C₂H₇NO": 1, "H₂O": 3}, "the_ligands'_movable_protons_are_on": {"alcohol O": 1}, "free_energy_above_it_with_no_outer_waters_kJ_per_mol": {"ωB97M-V": 12.1, "PBE0-D3(BJ)": 13.1, "r²SCAN-D4": 9.4, "LC-ωPBE-D3(BJ)": 15.6}}], "B3LYP-D4_harmonic_wavenumbers_cm⁻¹": "43 71 88 100 116 136 166 171 212 284 307 326 371 412 422 461 530 595 616 743 858 880 1015 1034 1098 1116 1181 1239 1340 1352 1391 1426 1448 1458 1582 1586 1605 3042 3044 3102 3120 3468 3476 3529 3748 3773 3814 3818", "B3LYP-D4_atoms_Å": "Cu 0.000 0.000 0.000; N -1.594 -0.957 -0.601; C -2.908 -0.594 -0.013; C -2.848 -0.413 1.494; O -2.324 -1.553 2.181; H -1.406 -1.945 -0.404; H -1.667 -0.901 -1.620; H -3.240 0.355 -0.460; H -3.653 -1.367 -0.269; H -3.856 -0.168 1.866; H -2.177 0.422 1.751; O 0.414 -1.245 2.019; O 1.521 1.207 0.284; H -2.883 -2.328 2.011; H 0.901 -2.054 1.800; H -0.517 -1.535 2.153; H 1.935 1.591 -0.506; H 2.249 0.837 0.812", "forms_compared_with_outer_waters": {"about": "Each is from its own search, and as DFT left it. Their free energies are by ωB97M-V and the learned potential's vibrations, and are unsure by about 10 kJ/mol. ", "forms": [{"form": "[Cu(C₂H₇NO)(H₂O)]⁺", "spin": "singlet", "shape": "linear", "donors": {"amine N of C₂H₇NO": 1, "H₂O": 1}, "the_ligands'_movable_protons_are_on": {"alcohol O": 1}, "free_energy_kJ_per_mol": 0}, {"form": "[Cu(C₂H₇NO)(H₂O)₂]⁺", "spin": "singlet", "shape": "T-shaped", "donors": {"amine N of C₂H₇NO": 1, "H₂O": 2}, "the_ligands'_movable_protons_are_on": {"alcohol O": 1}, "free_energy_kJ_per_mol": 3}, {"form": "[Cu(C₂H₇NO)(H₂O)]⁺", "spin": "singlet", "shape": "T-shaped", "donors": {"amine N of C₂H₇NO": 1, "alcohol OH of C₂H₇NO": 1, "H₂O": 1}, "the_ligands'_movable_protons_are_on": {"alcohol O, bound to the centre": 1}, "free_energy_kJ_per_mol": 10}]}, "its_clusters_with_outer_waters": [{"its_form_in_this_cluster": {"form": "[Cu(C₂H₇NO)(H₂O)]⁺", "spin": "singlet", "shape": "linear", "donors": {"amine N of C₂H₇NO": 1, "H₂O": 1}, "the_ligands'_movable_protons_are_on": {"alcohol O": 1}}, "hydrogen_bonds_given_to_the_outer_waters": 4, "hydrogen_bonds_taken_from_them": 3, "ωB97M-V_charge_on_them_e": 0.17, "B3LYP-D4_bonds_to_the_centre_Å": {"amine N of C₂H₇NO": [1.92], "H₂O": [1.909]}, "ωB97M-V_chemical_potential_less_that_with_no_outer_waters_kJ_per_mol": 5.2}], "the_first_cluster's_B3LYP-D4_atoms_Å": "Cu 0.000 0.000 0.000; N -0.628 -1.112 -1.434; C -2.079 -1.155 -1.729; C -2.910 -1.404 -0.487; O -2.571 -2.665 0.093; H -0.301 -2.058 -1.223; H -0.098 -0.839 -2.271; H -2.376 -0.186 -2.155; H -2.282 -1.934 -2.481; H -3.977 -1.388 -0.764; H -2.734 -0.598 0.250; O -0.335 -2.834 1.771; O 0.747 1.008 1.438; H -3.135 -2.805 0.900; H 0.401 -3.152 1.206; H -1.085 -2.715 1.147; H 0.842 1.993 1.291; H 1.690 0.673 1.548; O 2.612 -1.268 3.973; H 1.635 -1.146 3.907; H 2.740 -2.227 4.029; O -1.009 -4.528 -1.277; H -1.647 -3.954 -0.793; H -1.286 -5.436 -1.083; O -3.980 -2.833 2.376; H -3.571 -2.112 2.919; H -3.800 -3.651 2.864; O 1.374 3.574 1.123; H 1.208 3.928 0.236; H 2.339 3.349 1.138; O -2.866 -0.735 3.732; H -3.110 -0.666 4.667; H -1.878 -0.728 3.719; O 3.175 -0.014 1.598; H 3.091 -0.552 2.423; H 3.114 -0.637 0.830; O -0.108 -0.793 3.480; H 0.074 -0.006 2.928; H -0.159 -1.539 2.820; O 2.918 -1.575 -0.640; H 3.824 -1.904 -0.848; H 2.373 -2.383 -0.494; O 1.908 -0.418 -2.960; H 2.228 -0.957 -3.698; H 2.296 -0.837 -2.155; O 1.401 -3.841 -0.162; H 0.588 -4.163 -0.629; H 1.918 -4.634 0.045; O 3.945 2.641 1.347; H 4.515 2.737 0.569; H 3.768 1.674 1.419; O 5.500 -2.372 -1.205; H 5.919 -2.816 -0.450; H 5.571 -3.011 -1.931"}], "run_times": ["a search by a learned potential (OrbMol-v2, with a cheap continuum), with single points by B3LYP-D4 in C-PCM water in PySCF, 4 runs (3 to 21 atoms): 18 to 235 s each on 8 vCPUs (AMD EPYC).", "relaxation of the likeliest forms by B3LYP-D4 in C-PCM water, in PySCF, 3 runs (3 to 13 atoms): 17 to 305 s each on 4 vCPUs (AMD EPYC, Intel Xeon).", "a search by a learned potential (OrbMol-v2, with a cheap continuum), with single points and forces by B3LYP-D4 in C-PCM water in PySCF, 3 runs (13 to 21 atoms): 83 to 375 s each on 8 vCPUs (AMD EPYC).", "vibrations by B3LYP-D4 in C-PCM water, in PySCF, 5 runs (3 to 13 atoms): 5 to 208 s each on 4 vCPUs (AMD EPYC).", "def2-TZVPD single points in PySCF, in four functionals in SMD water, and in ωB97M-V also in C-PCM and a vacuum, 12 runs (3 to 21 atoms): 11 to 486 s each on 4 vCPUs (AMD EPYC, Intel Xeon).", "a search of outer waters by a learned potential (OrbMol-v2, with a cheap continuum), 11 runs (46 to 57 atoms): 477 to 1,320 s each on 32 vCPUs (AMD EPYC, Intel Xeon).", "relaxation with outer waters by B3LYP-D4 in C-PCM water, in PySCF, 11 runs (46 to 57 atoms): 387 to 1,406 s each on 16 vCPUs (AMD EPYC, Intel Xeon).", "def2-TZVPD single points in PySCF, in three functionals in SMD water, 11 runs (46 to 57 atoms): 525 to 1,213 s each on 16 vCPUs (AMD EPYC, Intel Xeon).", "vibrations with outer waters by B3LYP-D4 in C-PCM water, in PySCF, 9 runs (47 to 54 atoms): 1,102 to 2,064 s each on 32 vCPUs (AMD EPYC, Intel Xeon).", "relaxation of the likeliest forms by B3LYP-D4 in C-PCM water, in PySCF, 3 runs (21 atoms): 96 to 481 s each on 8 vCPUs (AMD EPYC, Intel Xeon).", "vibrations by B3LYP-D4 in C-PCM water, in PySCF, 3 runs (15 to 21 atoms): 138 to 366 s each on 16 vCPUs (AMD EPYC, Intel Xeon).", "a search for forms with more bound waters by a learned potential (OrbMol-v2, with a cheap continuum), with single points by B3LYP-D4 in C-PCM water in PySCF (21 atoms): 46 s on 8 vCPUs (AMD EPYC)."]}